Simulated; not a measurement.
{"formula": "TbPO4", "space_group": "I4_1/amd", "property": "the optical frequencies, with the atoms that move in each", "method": {"name": "lattice dynamics at Γ, starting from the crystal as relaxed in revTPSS", "program": "VASP 6.6.1", "run_in": "revTPSS", "as_run": ["VASP calculated the vibrations at Γ from displacements in revTPSS, for the relaxed crystal."], "in_general": "The harmonic frequencies at the zone centre of the primitive cell are calculated in the ground state's own method and magnetic order, for a metal or an insulator. They leave out the longitudinal shift, anharmonicity and the rest of the zone, so they can't show that a crystal is stable. Against 15 or more crystals' measurements, r²SCAN's and HSE06's highest frequency was typically 2 or 3% off, more if soft. Our DFT code gives the force constants, or VASP the forces on displaced atoms, from which our own scripts take them. The scripts impose the crystal's symmetry and the acoustic sum rule, and find the modes.", "caveats": ["Our PAW files hold the 4f electrons of Tb in the core, as those of a trivalent ion, so its 4f moments and levels are left out unless a method treats that shell by name."]}, "notes": ["VASP calculated the vibrations at Γ from displacements in revTPSS, for the relaxed crystal."], "values": {"lowest_optical_vibration_at_Γ_in_cm⁻¹": 110, "highest_vibration_at_Γ_without_the_longitudinal_shift_in_cm⁻¹": 1033}, "structure": {"origin_choice": 2, "cell": {"a": 6.953, "c": 6.043}, "sites": [["Tb", "4a", 0, 0.75, 0.125], ["P", "4b", 0, 0.25, 0.375], ["O", "16h", 0, 0.0755, 0.2155]], "relaxed_in": "revTPSS", "starting_structure": "a measured one from the Crystallography Open Database"}, "notes_on_the_results": {"notes": ["Optical vibrations at Γ in cm⁻¹, each with the element that has the largest share of its kinetic energy: 110 (100% O), 127 (×2, 68% Tb), 141 (92% Tb), 180 (×2, 66% O), 192 (×2, 49% O), 221 (100% O), 268 (54% O), 287 (×2, 75% O), 293 (65% O), 314 (100% O), 325 (×2, 95% O), 395 (100% O), 469 (100% O), 497 (×2, 72% O), 537 (100% O), 551 (×2, 79% O), 605 (66% O), 625 (70% O), 955 (100% O), 967 (×2, 59% O), 967 (100% O), 993 (×2, 59% O), 1033 (60% O), 1033 (55% O). In a polar crystal these are the transverse frequencies.", "Each element's frequency in cm⁻¹, if one of its atoms moved in every primitive cell, all in step, with the other atoms held, as a root mean square over sites and directions: Tb 154, P 716 and O 578. The root mean square of all the frequencies at Γ, with the three acoustic ones as zero, is 558 cm⁻¹."]}, "run_times": {"this_calculation": ["VASP, revTPSS forces in one displaced cell for Γ phonons, 8 runs (12 atoms, 4×4×4 k-mesh): 44 to 73 s each on 16 vCPUs, summing to 7.6 min."]}}